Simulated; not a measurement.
{"subject": "Diffusion of one Cu adatom at a B step (with a triangular microfacet) of Al(111)", "series": ["Adatoms at a B step (with a triangular microfacet) of Al(111), in which the adatom changes", "Cu adatoms at a B step (with a triangular microfacet) of metals' close-packed faces, in which the substrate's metal changes"], "substrate": "The cell has Al₉₆ and one adatom, in 11.28 × 13.23 Å at 90°, and is 25.3 Å high. It was cut from the fcc crystal (a = 3.990 Å in r²SCAN+rVV10), with close-packed rows along x, and its lowest 48 atoms are held. The slab is the vicinal (3 3 2) face, whose straight steps have no kinks and lie only five or six rows apart. The clean slab was relaxed in each semilocal method, also from one random shake, which found nothing lower by over 0.02 eV. No other reconstruction was tried, whatever the real face does.", "method": {"r²SCAN+rVV10": "Plane-wave PAW in the DFT code, with a cutoff of 450 eV (the middle of a smooth one), 3 × 3 k-points centred on Γ, Gaussian smearing of 0.15 eV extrapolated to zero, and a dipole correction. Sites and saddles were run without spin, unless a test of each found a lower magnetic state. Each site and saddle is converged to 0.03 eV/Å on DFT's own forces, and each saddle's DFT curvature along its path is negative or nearly zero, unless a doubt says otherwise. Forces had an SCF tolerance of 1e-6 eV an atom, which is looser than the default. Each energy had the default, and the program's search for lower electronic states.", "PBEsol": "Converged in the same way at its own lattice constant (+0.6%), with a cutoff of 420 eV. Its points began at r²SCAN+rVV10's, and it had no search of its own for other sites or paths.", "RPBE": "Converged in the same way at its own lattice constant (+1.9%), with a cutoff of 420 eV. Its points began at r²SCAN+rVV10's, and it had no search of its own for other sites or paths.", "search": "The learned potential PET-MAD-S v1.6.0, corrected to this case's 37 r²SCAN+rVV10 points, proposed the structures. From 19 unlike places it found 8 sites and traced 4 paths between sites, and 2 exchanges with one surface atom, of which DFT followed the lowest if it came within about 0.6 eV of the hops. Every energy here is DFT's, but which sites a saddle joins, and the stability of each point in other directions, rest on that corrected potential.", "left_out": "The energies have no zero-point or thermal part, and no spin–orbit coupling. The cell is neutral, and the surface has no defects but those named."}, "known_errors": ["Against 5 measured barriers along steps, r²SCAN+rVV10's median error is 35% (0.27 eV), and against 10 measured Ehrlich–Schwoebel barriers it is 0.15 eV (120% of their mean size), with 0.68 eV the worst. PBEsol's are 39% and 136%, and RPBE's 30% and 98%. Always guessing the median measured value would err by 18% and 0.05 eV (44%), so both miss our marks. It was noticed afterwards that one measured descent probably counts from a trap at the step's brink. Counted so, r²SCAN+rVV10's median error falls to 0.10 eV (85%), which still misses. Real steps have kinks, at which descent can be easier. On flat faces, mostly of metals, r²SCAN+rVV10's barriers have a median error of 26% against 87 measurements, which misses our mark of 20%.", "Against 26 measured adsorption energies of metal atoms, nearly all on metals, r²SCAN+rVV10's median error is 26% (0.53 eV; always guessing the measured median gives 15%), and it binds too strongly in 21. That misses our mark of 10%.", "A harder search from other starts, begun on another potential, was made for 7 random cases of this sort (1 slower one had not ended, and may do worse). It changed none of 27 barriers by over 0.03 eV, and 1 more had a value in only one of the searches. Rearranged structures are only met by chance, and it met one over 0.1 eV below the usual search's lowest in none of those cases.", "In 4 random cases at steps, one more layer with a finer k-mesh and more vacuum changed barriers by a mean of 0.02 eV (4% of their mean size) and at most 0.05 eV, and adsorption energies by a mean of 0.01 eV (1% or less of their mean size) and at most 0.01 eV. It changed one case's Ehrlich–Schwoebel barriers by more, from +0.09 to -0.06 eV by a hop, and from -0.07 to -0.16 by exchange. Wider terraces weren't tried. "], "meanings": "An adsorption energy is from the clean slab and the free atom, and is negative where the atom binds. The terrace's hop runs along the step, between the first and second rows behind the edge's own. A barrier for descending counts from the lowest site at the brink, or from the terrace's if the brink has none. An Ehrlich–Schwoebel barrier is the descent's saddle less that of the terrace's hop. In an exchange the adatom takes the place of an atom of the edge, and pushes it out to the step's foot. Exchange on the terrace and along the foot isn't covered, though on some (100) faces it is the terrace's easier move.", "energies_eV": {"barrier for hopping on the terrace": {"r²SCAN+rVV10": 0.041, "PBEsol": 0.043, "RPBE": 0.043}, "barrier for hopping along the step's foot": {"r²SCAN+rVV10": 0.489, "PBEsol": 0.454, "RPBE": 0.395}, "barrier for descending by a hop": {"r²SCAN+rVV10": 0.393, "PBEsol": 0.382, "RPBE": 0.267}, "Ehrlich–Schwoebel barrier, by a hop": {"r²SCAN+rVV10": 0.341, "PBEsol": 0.332, "RPBE": 0.182}, "barrier for descending by exchange": {"r²SCAN+rVV10": 0.014, "PBEsol": 0.007, "RPBE": 0.029}, "Ehrlich–Schwoebel barrier, by exchange": {"r²SCAN+rVV10": -0.037, "PBEsol": -0.043, "RPBE": -0.056}, "energy at the step's foot, from the terrace": {"r²SCAN+rVV10": -0.965, "PBEsol": -0.922, "RPBE": -0.739}, "adsorption energy at the step's foot": {"r²SCAN+rVV10": -3.985, "PBEsol": -4.013, "RPBE": -3.107}}, "agreement_between_methods": ["The barrier for hopping along the step's foot spans 0.094 eV among these 3 methods, or 21% of their mean size.", "The adsorption energy at the step's foot spans 0.906 eV among these 3 methods, or 24% of their mean size.", "Of descent by a hop and descent by exchange, descent by exchange is lower in r²SCAN+rVV10, PBEsol and RPBE.", "They agree on the sign of each energy that more than one of them gives."], "rates_per_second": {"about": "At 25, 100, 250 and 400 °C, for crossing one copy of that saddle from the site that its barrier counts from, by transition-state theory with no tunnelling or recrossing. Every method takes r²SCAN+rVV10's prefactors, which treat the adatom alone, on a held slab, as a quantum harmonic oscillator. The prefactors haven't been checked against measurements, and an error of 0.1 eV in a barrier changes a rate 49-fold at 25 °C and 5.6-fold at 400 °C.", "hopping on the terrace": {"prefactor": "2.7e12, 2.7e12, 2.7e12, 2.7e12 (from vibrations of 3.2, 3.5 and 5.0 THz at the site, and 4.2 and 5.0 THz across the saddle)", "note": "The barrier is under 3 kT from 25 °C in r²SCAN+rVV10, PBEsol and RPBE. The motion is then no longer by separate hops, and the rate is only a scale.", "r²SCAN+rVV10": "5.6e11, 7.6e11, 1.1e12, 1.3e12", "PBEsol": "5.1e11, 7.2e11, 1.1e12, 1.3e12", "RPBE": "5.1e11, 7.2e11, 1.1e12, 1.3e12", "fastest_over_slowest": "1.1, 1.1, 1, 1"}, "hopping along the step's foot": {"prefactor": "3.0e12, 3.0e12, 2.9e12, 2.9e12 (from vibrations of 3.2, 4.4 and 4.9 THz at the site, and 4.2 and 5.6 THz across the saddle)", "r²SCAN+rVV10": "1.6e4, 7.3e5, 5.7e7, 6.4e8", "PBEsol": "6.3e4, 2.2e6, 1.2e8, 1.2e9", "RPBE": "6.2e5, 1.4e7, 4.6e8, 3.2e9", "fastest_over_slowest": "39, 19, 8, 5.1"}, "descending by a hop": {"prefactor": "2.8e12, 2.8e12, 2.8e12, 2.8e12 (from vibrations of 3.3, 3.6 and 5.1 THz at the site, and 4.6 and 4.7 THz across the saddle)", "r²SCAN+rVV10": "6.4e5, 1.4e7, 4.6e8, 3.2e9", "PBEsol": "9.7e5, 1.9e7, 5.8e8, 3.8e9", "RPBE": "8.6e7, 6.9e8, 7.4e9, 2.8e10", "fastest_over_slowest": "1.3e2, 50, 16, 8.8"}, "descending by exchange": {"prefactor": "2.7e12, 2.7e12, 2.7e12, 2.7e12 (assumed to be that for hopping on the terrace, so these rates may be tenfold off or more)", "note": "The barrier is under 3 kT from 25 °C in r²SCAN+rVV10, PBEsol and RPBE. The motion is then no longer by separate hops, and the rate is only a scale.", "r²SCAN+rVV10": "1.6e12, 1.8e12, 2.0e12, 2.1e12", "PBEsol": "2.1e12, 2.2e12, 2.3e12, 2.4e12", "RPBE": "8.9e11, 1.1e12, 1.4e12, 1.7e12", "fastest_over_slowest": "2.4, 2, 1.6, 1.5"}}, "sites_and_saddles_in_r²SCAN+rVV10": {"terrace site": {"nearest_neighbours_A": "2 Al at 2.37, 1 Al at 2.38", "distance_beyond_the_edge's_row_A": -4.01, "height_over_the_edge's_row_A": 1.68, "most_displaced_atom_of_the_slab": "Al, by 0.10 Å", "adatom's_Hirshfeld_moment_muB": 0.0, "change_in_the_work_function_eV": -0.05, "atoms_around_the_adatom_A": "Cu 0.00 0.00 0.00; Al -1.51 -0.50 -1.76; Al 1.51 -0.50 -1.76; Al 0.00 1.98 -1.32; Al 0.00 -2.84 -2.20; Al -2.84 1.92 -1.34; Al 2.84 1.92 -1.34; Al 0.00 0.79 -3.85"}, "saddle on the terrace": {"energy_over_the_terrace_site_eV": 0.041, "nearest_neighbours_A": "2 Al at 2.34, 1 Al at 2.49", "distance_beyond_the_edge's_row_A": -3.34, "height_over_the_edge's_row_A": 1.63, "most_displaced_atom_of_the_slab": "Al, by 0.24 Å", "adatom's_Hirshfeld_moment_muB": 0.0, "change_in_the_work_function_eV": -0.06, "adatom's_rough_share_of_the_motion_along_the_path": 0.62, "atoms_around_the_adatom_A": "Cu 0.00 0.00 0.00; Al -1.18 1.40 -1.45; Al 0.46 -1.29 -1.90; Al 1.76 1.19 -1.30; Al -2.36 -1.10 -1.69; Al 0.36 3.63 -1.02; Al 3.25 -1.16 -1.82; Al -1.03 0.12 -3.93"}, "site at the brink": {"energy_over_the_terrace_site_eV": -0.011, "nearest_neighbours_A": "2 Al at 2.37, 1 Al at 2.39", "distance_beyond_the_edge's_row_A": -0.64, "height_over_the_edge's_row_A": 1.63, "most_displaced_atom_of_the_slab": "Al, by 0.17 Å", "adatom's_Hirshfeld_moment_muB": 0.0, "change_in_the_work_function_eV": -0.09, "atoms_around_the_adatom_A": "Cu 0.00 0.00 0.00; Al 1.56 1.00 -1.47; Al -1.56 1.00 -1.47; Al 0.00 -1.49 -1.87; Al 2.84 -1.44 -1.88; Al -2.84 -1.44 -1.88; Al 0.00 2.29 -3.45"}, "saddle of the descent by a hop": {"energy_over_the_terrace_site_eV": 0.382, "nearest_neighbours_A": "2 Al at 2.31", "distance_beyond_the_edge's_row_A": 0.86, "height_over_the_edge's_row_A": 1.42, "most_displaced_atom_of_the_slab": "Al, by 0.25 Å", "adatom's_Hirshfeld_moment_muB": 0.0, "change_in_the_work_function_eV": -0.1, "adatom's_rough_share_of_the_motion_along_the_path": 0.95, "atoms_around_the_adatom_A": "Cu 0.00 0.00 0.00; Al -1.65 -0.58 -1.51; Al 1.65 -0.57 -1.51; Al 0.00 -2.88 -1.92; Al 0.00 0.77 -3.48; Al -2.85 -2.98 -1.95; Al 2.85 -2.98 -1.95; Al -1.41 -1.64 -4.06; Al 1.41 -1.64 -4.06"}, "saddle of the descent by exchange": {"energy_over_the_terrace_site_eV": 0.004, "nearest_neighbours_A": "1 Al at 2.33, 1 Al at 2.36, 1 Al at 2.42", "distance_beyond_the_edge's_row_A": -0.75, "height_over_the_edge's_row_A": 1.57, "most_displaced_atom_of_the_slab": "Al, by 0.36 Å", "adatom's_Hirshfeld_moment_muB": 0.0, "change_in_the_work_function_eV": -0.06, "adatom's_rough_share_of_the_motion_along_the_path": 0.46, "atoms_around_the_adatom_A": "Cu 0.00 0.00 0.00; Al -1.32 1.28 -1.43; Al 0.39 -1.45 -1.82; Al 1.77 0.98 -1.33; Al -2.44 -1.28 -1.72; Al 3.20 -1.38 -1.82; Al -1.09 -0.04 -3.88; Al 0.31 2.38 -3.38"}, "site at the step's foot": {"energy_over_the_terrace_site_eV": -0.965, "nearest_neighbours_A": "1 Al at 2.36, 4 Al at 2.52", "distance_beyond_the_edge's_row_A": 2.14, "height_over_the_edge's_row_A": -0.46, "most_displaced_atom_of_the_slab": "Al, by 0.27 Å", "adatom's_Hirshfeld_moment_muB": 0.0, "change_in_the_work_function_eV": 0.03, "atoms_around_the_adatom_A": "Cu 0.00 0.00 0.00; Al 0.00 -0.91 -2.18; Al 1.43 -2.07 0.08; Al -1.43 -2.07 0.07; Al 1.41 1.54 -1.42; Al -1.41 1.54 -1.42; Al 2.84 -0.80 -1.98; Al -2.85 -0.80 -1.98; Al 0.00 3.98 -1.15"}, "saddle along the step's foot": {"energy_over_the_terrace_site_eV": -0.477, "nearest_neighbours_A": "1 Al at 2.35, 1 Al at 2.36, 2 Al at 2.47", "distance_beyond_the_edge's_row_A": 2.03, "height_over_the_edge's_row_A": -0.52, "most_displaced_atom_of_the_slab": "Al, by 0.29 Å", "adatom's_Hirshfeld_moment_muB": 0.0, "change_in_the_work_function_eV": 0.01, "adatom's_rough_share_of_the_motion_along_the_path": 0.74, "atoms_around_the_adatom_A": "Cu 0.00 0.00 0.00; Al 0.00 -2.33 0.33; Al 0.00 1.80 -1.54; Al 1.43 -0.75 -1.87; Al -1.44 -0.75 -1.87; Al -2.84 -2.12 0.18; Al 2.84 -2.12 0.18; Al 2.82 1.67 -1.49; Al -2.83 1.67 -1.49; Al 0.00 -3.17 -2.34; Al 0.00 0.44 -4.06"}}, "clean_surface": {"work_function_eV": {"r²SCAN+rVV10": 4.13, "PBEsol": 4.11, "RPBE": 3.99}}, "free_atom": {"moment_muB": {"r²SCAN+rVV10": 1.0, "PBEsol": 1.0, "RPBE": 1.0}}, "run_times": ["r²SCAN+rVV10 relaxation of a bulk metal in the DFT code (1 atoms): 7 s on 8 vCPUs (AMD EPYC).", "r²SCAN+rVV10 relaxation of a clean slab (96 atoms): 130 s on 16 vCPUs (AMD EPYC).", "search for sites and paths on the learned potential PET-MAD-S v1.6.0 (97 atoms): 649 s on 8 vCPUs (AMD EPYC).", "r²SCAN+rVV10 single points that steer the search in the DFT code, 5 runs (97 atoms): 78 to 441 s each on 16 vCPUs (AMD EPYC, AMD EPYC 9755, Intel Xeon, Intel Xeon 6975P-C).", "search for sites and paths on the learned potential PET-MAD-S v1.6.0, corrected to the DFT points so far, 5 runs (97 atoms): 204 to 615 s each on 8 vCPUs (AMD EPYC).", "r²SCAN+rVV10 points that settle a minimum, and its search for lower states, in the DFT code, 6 runs (97 atoms): 276 to 411 s each on 16 vCPUs (AMD EPYC 9755, Intel Xeon).", "r²SCAN+rVV10 points that settle a saddle, and its search for lower states, in the DFT code, 5 runs (97 atoms): 272 to 590 s each on 16 vCPUs (AMD EPYC, Intel Xeon).", "r²SCAN+rVV10 single point of a clean slab, with the search for lower states, in the DFT code (96 atoms): 420 s on 16 vCPUs (Intel Xeon Platinum 8488C).", "r²SCAN+rVV10 states of a free atom in the DFT code (1 atoms): 31 s on 8 vCPUs (AMD EPYC).", "r²SCAN+rVV10 single points for the adatom's vibrations in the DFT code, 6 runs (97 atoms): 105 to 283 s each on 16 vCPUs (AMD EPYC, Intel Xeon, Intel Xeon 6975P-C).", "PBEsol relaxation of a bulk metal in the DFT code (1 atoms): 5 s on 8 vCPUs (AMD EPYC).", "PBEsol relaxation of a clean slab, 2 runs (96 atoms): 25 to 84 s each on 16 vCPUs (AMD EPYC).", "PBEsol single point of a clean slab, with the search for lower states, in the DFT code (96 atoms): 185 s on 16 vCPUs (Intel Xeon 6975P-C).", "PBEsol states of a free atom in the DFT code (1 atoms): 11 s on 8 vCPUs (AMD EPYC).", "PBEsol points that settle a minimum, and its search for lower states, in the DFT code, 3 runs (97 atoms): 106 to 190 s each on 16 vCPUs (AMD EPYC, AMD EPYC 9755, Intel Xeon 6975P-C).", "PBEsol points that settle a saddle, and its search for lower states, in the DFT code, 5 runs (97 atoms): 129 to 342 s each on 16 vCPUs (AMD EPYC, AMD EPYC 9755, Intel Xeon, Intel Xeon 6975P-C).", "RPBE relaxation of a bulk metal in the DFT code (1 atoms): 6 s on 8 vCPUs (AMD EPYC).", "RPBE relaxation of a clean slab, 2 runs (96 atoms): 47 to 169 s each on 16 vCPUs (Intel Xeon, Intel Xeon 6975P-C).", "RPBE single point of a clean slab, with the search for lower states, in the DFT code (96 atoms): 133 s on 16 vCPUs (AMD EPYC).", "RPBE states of a free atom in the DFT code (1 atoms): 11 s on 8 vCPUs (AMD EPYC).", "RPBE points that settle a minimum, and its search for lower states, in the DFT code, 3 runs (97 atoms): 110 to 380 s each on 16 vCPUs (AMD EPYC, Intel Xeon).", "RPBE points that settle a saddle, and its search for lower states, in the DFT code, 5 runs (97 atoms): 177 to 276 s each on 16 vCPUs (AMD EPYC 9755, Intel Xeon, Intel Xeon 6975P-C).", "PBEsol points that settle a minimum, and its search for lower states, in the DFT code, 2 runs (97 atoms): 30 to 31 s each on one H100.", "RPBE points that settle a minimum, and its search for lower states, in the DFT code, 2 runs (97 atoms): 27 to 31 s each on one H100."]}